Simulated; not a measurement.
{"formula": "CaMnInBr5", "space_group": "C2/c", "property": "orbital make-up of the electronic states", "method": {"name": "r²SCAN+U+rVV10 (U = 1.7 eV on Mn), with Löwdin's projections of the states", "program": "our DFT code", "known_error": "In our tests on eleven compounds of Cr to Ni, VASP's U, which acts on other orbitals than our DFT code's, gave the d states 1 to 9 points more of the valence edge, in one made the lowest empty state another band's, and moved the d states' centre up by up to 0.4 eV and the anion's p down by up to 0.6 in the five where those were compared, while another choice of orbitals often changes a share by 10 to 60% of itself."}, "notes": ["Our DFT code projects the states on free atoms' orbitals, made orthogonal by Löwdin's method, and our own script averages over energy, so counts and shares are approximate.", "A shell's centre is the mean energy of the middle 80% of its filled states, over all its element's atoms, and its marks are the means around their 10% and 90% points. Its count includes its share of the bonds, so a formally empty shell has one too.", "Energies are from the valence-band top, and states are counted down to −12 eV, or −17 for In 5s, In 5p and Br 4p. A shell may have gaps between its marks, so its centre is a mean and needn't be a level. Weight in a distant band can pull a mark far out, and the centre too.", "The U lowers the filled states of the shell that it acts on and raises the empty ones, so these figures depend on its size.", "The shares of the highest filled and the lowest empty state are means over any states that are degenerate with them. Those within 0.3 eV can differ, since a flatter band nearby can outweigh that state.", "The rest of the states lies in shells that aren't named, such as most elements' outer s, or in no orbital, as between the atoms. Most metals' empty p shells aren't projected on, so their neighbours' counts and shares take in part of that weight.", "The empty d shell of Ca is projected on for the shares, and not for the counts.", "The d shell of Ca is wide enough to take in part of the neighbours' states, so its weight in the filled states can be too high.", "These states are calculated without spin–orbit coupling, which would split Br 4p and In 5p.", "The remaining notes are on the crystal's structure and ground state.", "In our tests on five chlorides and bromides, the gap in r²SCAN with a U was up to 1.5 eV too narrow.", "r²SCAN+U+rVV10 can choose the wrong magnetic order, or give one to a crystal that really has none."], "caution": "The crystal's structure or ground state is in some doubt; see the notes after the results.", "structure": {"cell": {"a": 9.245, "b": 12.42, "c": 10.101, "beta": 112.07}, "sites": [["Ca", "4a", 0, 0, 0], ["Mn", "4e", 0, 0.321, 0.25], ["In", "4e", 0, 0.6548, 0.25], ["Br", "4e", 0, 0.9044, 0.25], ["Br", "8f", 0.1306, 0.2076, 0.1211], ["Br", "8f", 0.1822, 0.4313, 0.4545]], "relaxed_in": "r²SCAN+U+rVV10 (U = 1.7 eV on Mn)", "starting_structure": "a calculated one from the Alexandria database"}, "values": {"filled_shells": {"Mn 3d": {"electrons_per_atom": 5.2, "centre_eV": -3.52, "lower_mark_eV": -4.3, "upper_mark_eV": -1.3}, "In 5s": {"electrons_per_atom": 2.0, "centre_eV": -2.05, "lower_mark_eV": -4.2, "upper_mark_eV": -0.2}, "In 5p": {"electrons_per_atom": 0.8, "centre_eV": null, "lower_mark_eV": null, "upper_mark_eV": -1.6}, "Br 4p": {"electrons_per_atom": 5.6, "centre_eV": -2.16, "lower_mark_eV": -3.7, "upper_mark_eV": -1.1}}, "shares_within_0.3_eV_of_the_valence_band_top_percent": {"Br 4p": 50, "In 5s": 45, "Mn 3d": 2, "Ca 3d": 2, "In 5p": 1, "the rest": 1}, "shares_within_0.3_eV_of_the_conduction_band_bottom_percent": {"In 5p": 64, "Mn 3d": 21, "Br 4p": 4, "Ca 3d": 2, "the rest": 8}, "shares_of_the_highest_filled_state_percent": {"Br 4p": 50, "In 5s": 46, "Mn 3d": 2, "In 5p": 1, "the rest": 1}, "shares_of_the_lowest_empty_state_percent": {"In 5p": 81, "Ca 3d": 3, "Br 4p": 3, "Mn 3d": 2, "In 5s": 1, "the rest": 11}}, "ground_state": {"method": "r²SCAN+U+rVV10", "program": "our DFT code", "energy_above_hull_meV_per_atom": 63, "magnetic_order": "antiferromagnetic", "kind_of_order_is_decided_in_this_method": false}, "notes_on_the_results": {"notes": ["Part of In 5p lies far down, among the s bands, which pull its lower mark down to −14.4 eV, and can pull its centre too, which comes out at −4.36 eV, so neither is given as a value.", "The remaining notes are on the crystal's structure and ground state.", "The magnetic order is undecided, since the lowest states are too close to rank with confidence.", "The gap depends on the order: in r²SCAN+U+rVV10 and on the same k-points, another state, with a net moment of 5.0 μB per formula unit, has a gap that is 0.06 eV narrower."]}, "run_times": {"this_property": ["Our DFT code, r²SCAN+U+rVV10 single point with density of states, 2 runs (16 atoms, 48 k-points, 384-point k-mesh for the density of states, spin-polarised): 4.9 to 6.0 min each on 16 vCPUs (Intel Xeon).", "Of these, the runs added for the analysis of the shells (methods run: r²SCAN+U+rVV10) used 96 vCPU-minutes.", "Of these, the runs added for the analysis of the band edges (methods run: r²SCAN+U+rVV10) used 79 vCPU-minutes.", "A calculation may also rest on runs that weren't added for it."]}}